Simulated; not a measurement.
{"formula": "SrLaON", "space_group": "R3m", "property": "elastic stiffness", "method": {"name": "r²SCAN, from the stresses under strains of about 1% with the atoms relaxed, at 0 K", "program": "dft", "known_error": "In our tests of r²SCAN on semiconductors and insulators without moments, the bulk modulus was typically 6% from the measured one (167 crystals), and the shear modulus 4%, mostly too high (57)."}, "notes": ["The constants are the independent ones, in Voigt's notation, with x along a and y in the plane of a and b.", "The first three moduli are a polycrystal's, as Hill's means of Reuss's and Voigt's bounds, and they give the sound speeds and the Debye temperature. The hydrostatic bulk modulus is a single crystal's, in the limit of zero pressure. The minimum conductivity is Cahill's estimate of what vibrations alone would carry in the same solid fully disordered, at high temperature, and isn't the crystal's.", "An elastically stable crystal can still have unstable vibrations.", "The remaining notes are on the crystal's structure and ground state.", "The gap in r²SCAN is typically 20 to 30% too narrow, by our tests."], "structure": {"cell": {"a": 3.722, "c": 18.144}, "sites": [["Sr", "3a", 0, 0, 0], ["La", "3a", 0, 0, 0.4969], ["O", "3a", 0, 0, 0.2518], ["N", "3a", 0, 0, 0.7624]], "relaxed_in": "r²SCAN", "starting_structure": "a calculated one from the Alexandria database"}, "values": {"bulk_modulus_GPa": 104, "shear_modulus_GPa": 53.6, "young_modulus_GPa": 137, "poisson_ratio": 0.28, "elastically_stable": true, "elastic_constants_GPa": {"C11": 190, "C12": 71.9, "C13": 60.5, "C33": 170, "C44": 47.3, "C14": -9.0}, "density_g_per_cm3": 5.87, "hydrostatic_bulk_modulus_GPa": 103, "bulk_modulus_bounds_GPa": [103, 104], "shear_modulus_bounds_GPa": [52.6, 54.6], "universal_anisotropy_index": 0.2, "bulk_over_shear_modulus": 1.94, "young_moduli_along_x_y_z_GPa": [151, 151, 143], "linear_compressibilities_along_x_y_z_per_TPa": [2.95, 2.95, 3.77], "longitudinal_sound_speed_km_per_s": 5.46, "transverse_sound_speed_km_per_s": 3.02, "mean_sound_speed_km_per_s": 3.37, "debye_temperature_K": 381, "minimum_lattice_thermal_conductivity_W_per_m_K": 0.93}, "ground_state": {"method": "r²SCAN", "program": "dft", "energy_above_hull_meV_per_atom": 29, "magnetic_order": "none"}, "run_times": {"this_property": ["r²SCAN relaxation in a fixed cell for the elastic constants, 5 runs (4 atoms, 256 k-points): from 8 s (1 step) to 21 s (5 steps) on 4 vCPUs (AMD EPYC), summing to 90 s."]}}